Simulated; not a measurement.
{"subject": "a clean grain boundary", "material": "W (bcc)", "boundary": "Σ51 (551)[1-10] symmetric tilt boundary", "method": "Plane-wave PAW DFT in our DFT code, at 0 K, without vibrations or spin–orbit coupling. The cell is a periodic bicrystal of 112 atoms, with two equivalent boundaries about 13 Å apart. r²SCAN relaxed its atoms (to 0.01 eV/Å, from a shaken start in place of the program's test for saddles) and its third vector, with the other two held at r²SCAN's bulk lattice. The boundary's energy is the bicrystal's excess over the perfect crystal, on the same k-points in the plane. The work of separation is the energy to part one boundary into two faces in the same repeat, so it has no plastic work and no larger reconstruction. The faces are as the cut leaves them, and may keep part of the boundary. r²SCAN relaxed the faces on a coarser mesh, and their energy is on the bicrystal's. The values in PBEsol and RPBE are single points on r²SCAN's structures, scaled evenly to each method's own bulk volume. The bicrystal's mesh has 56 k-points, a Gaussian smearing of 0.15 eV is extrapolated to none, and the smooth cutoff's middle is 450 eV in r²SCAN, 450 eV in PBEsol and 450 eV in RPBE. The search for lower electronic states was on for these energies.", "search": "Potentials only proposed the structures. 3,964 trials, many with annealing, varied the grains' slide and the boundary's number of atoms, in repeats of up to 2 coincidence cells. Most ran on the learned potential NEP89, and the learned potential PET-MAD ranked the best. The first two searches, which were independent, ended on the same energy. r²SCAN relaxed 5 candidates, and this is the lowest that ended soundly, or the simplest within 0.003 J/m² plus 0.7% of it. The cut is the weakest that the potential found among 109 flat and wavy ones, with the two weakest compared in r²SCAN.", "lab_check": "This sort missed its lab check, of clean boundaries in metals. The median of three of our higher-energy boundaries stood for a polycrystal. The energies were measured hot, and ours are at 0 K. Works of separation are unchecked.", "our_tests": "These are of samples from all our crystals. Of 62 boundaries searched again, about three times as long and from other seeds, 4 fell by 3 to 5% in energy and no other by over 1%. In 30, grains 1.7 times as thick changed the energy by 1.3% on average (at most 6.5%), and the excess volume by 0.03 Å (10% of its mean). Relaxing 13 again, with no symmetry and the program's own tolerances and test for saddles, left 12 within 0.5%, while one grain of the other transformed. On six, VASP's r²SCAN was within 3% of our DFT code's in the work of separation, and in the energy within 4%, or 0.003 J/m² for a twin of 0.02.", "doubts": ["Some of these results are doubtful; see the notes after them."], "geometry": {"relation": "The upper grain is the lower one turned by 180° about the boundary's normal.", "disorientation_deg": 16.1, "lower_grain's_directions": {"x": "[1-10]", "y": "[1 1 -10]"}, "r²SCAN_lattice_constants_A": [3.169, 3.169, 3.169], "in_series": ["symmetric tilt about [1-10], at 163.9° (the tilt angle, which is 0° on (001))"]}, "boundary_energy_J_m2": {"r²SCAN": 2.351, "PBEsol": 2.259, "RPBE": 2.104}, "work_of_separation_J_m2": {"r²SCAN": 5.14, "PBEsol": 5.32, "RPBE": 4.46}, "agreement": "The methods agree on the sign of the boundary's energy, and span 11% of r²SCAN's value. The methods agree on the sign of the work of separation, and span 17% of r²SCAN's value.", "r²SCAN_plain_faces": {"about": "r²SCAN relaxed the perfect crystal's slab, 14 Å thick or more and in its smallest repeat, at the flat cut on this plane that the potential found weakest. Where the grains' planes differ, it's the mean of their two slabs. The work to those faces is the work of that cleaving less the boundary's energy.", "work_of_cleaving_the_perfect_crystal_J_m2": 7.45, "work_of_separation_to_those_faces_J_m2": 5.1}, "r²SCAN_form": {"about": "A bond joins atoms within 3.83 Å. An atom is disturbed if its nearest shells, of twelve or more atoms, lie, as a root mean square, over a tenth of the shortest bond from their places in either grain. A hole's radius is the distance from its middle to the nearest nucleus. Counts are for one boundary.", "excess_volume_A3_per_A2": 0.25, "repeat_in_coincidence_cells": 1, "repeat's_area_A2": 71.7, "the_boundary's_plane_is": "no mirror or glide plane", "disturbed_atoms_per_nm2": 25.1, "net_bonds_missing_per_nm2": 8.4, "bonds_cut_in_separation_per_nm2": 55.8, "shortest_distances_A": {"bicrystal": {"W–W": 2.44}, "bulk": {"W–W": 2.74}}, "roomiest_hole's_radius_A": {"bicrystal": 2.11, "bulk": 1.77}}, "r²SCAN_sites": {"about": "The 12 most disturbed of the boundary's unlike sites, and then the bulk's.", "columns": ["element", "height_over_the_boundary_A", "in_each_repeat", "bonds", "shortest_bond_A", "mean_bond_A", "voronoi_volume_A3", "bader_charge_e"], "rows": [["W", -0.81, 1, 11, 2.47, 2.8, 15.6, -0.16], ["W", 0.42, 1, 11, 2.44, 2.81, 16.0, -0.14], ["W", 2.33, 1, 12, 2.44, 2.85, 15.4, -0.19], ["W", -2.69, 1, 12, 2.47, 2.84, 15.5, -0.16], ["W", 0.37, 1, 14, 2.72, 3.04, 18.1, 0.04], ["W", -0.87, 1, 13, 2.59, 2.87, 15.5, -0.08], ["W", 0.76, 1, 15, 2.67, 3.1, 18.3, 0.14], ["W", -0.94, 1, 15, 2.72, 3.11, 18.4, 0.03], ["W", 0.39, 1, 13, 2.6, 2.89, 15.8, -0.09], ["W", 2.48, 1, 13, 2.61, 2.88, 16.0, 0.07], ["W", 1.66, 1, 14, 2.7, 3.06, 18.1, 0.04], ["W", -0.84, 1, 14, 2.76, 3.0, 17.2, -0.05], ["W", "bulk", null, 14, 2.74, 2.93, 15.9, 0.0]]}, "r²SCAN_other_forms": [{"repeat_in_coincidence_cells": 1, "boundary_energy_J_m2": 2.442, "excess_volume_A3_per_A2": 0.25}, {"repeat_in_coincidence_cells": 2, "boundary_energy_J_m2": 2.509, "excess_volume_A3_per_A2": 0.28}], "r²SCAN_structure": {"about": "The relaxed bicrystal, in Cartesian Å. One boundary lies at z = 12.67, and the other at about 0.", "cell": [[4.482, 0.0, 0.0], [2.241, 16.003, 0.0], [0.0, 0.0, 25.345]], "atoms": ["W 3.36 3.92 0.34", "W 1.12 2.34 0.37", "W 1.12 5.53 0.39", "W 3.36 7.10 0.42", "W 3.36 0.60 0.76", "W 3.36 14.57 1.26", "W 5.60 13.04 1.38", "W 3.36 11.47 1.51", "W 5.60 9.97 1.66", "W 3.36 8.63 2.33", "W 1.12 7.09 2.48", "W 3.36 5.50 2.60", "W 1.12 3.94 2.65", "W 3.36 2.36 2.76", "W 1.12 0.77 2.95", "W 5.60 15.16 3.23", "W 3.36 13.49 3.57", "W 5.60 11.93 3.79", "W 3.36 10.43 4.12", "W 5.60 8.88 4.42", "W 3.36 7.30 4.69", "W 1.12 5.75 4.82", "W 3.36 4.18 4.93", "W 1.12 2.63 5.04", "W 3.36 1.06 5.20", "W 3.36 15.48 5.43", "W 5.60 13.89 5.70", "W 3.36 12.32 6.01", "W 5.60 10.74 6.32", "W 3.36 9.18 6.63", "W 1.12 7.61 6.89", "W 3.36 6.05 7.08", "W 1.12 4.49 7.21", "W 3.36 2.93 7.31", "W 1.12 1.36 7.44", "W 5.60 15.79 7.60", "W 3.36 14.21 7.88", "W 5.60 12.65 8.18", "W 3.36 11.12 8.51", "W 5.60 9.51 8.83", "W 3.36 7.92 9.12", "W 1.12 6.35 9.38", "W 3.36 4.77 9.50", "W 1.12 3.20 9.57", "W 3.36 1.62 9.63", "W 1.12 0.03 9.80", "W 5.60 14.50 9.98", "W 3.36 13.11 10.52", "W 5.60 11.58 10.71", "W 3.36 10.03 10.89", "W 5.60 8.22 11.33", "W 3.36 6.55 11.73", "W 1.12 1.70 11.80", "W 3.36 3.28 11.82", "W 1.12 4.88 11.83", "W 3.36 0.10 11.86", "W 3.36 12.08 13.01", "W 5.60 13.66 13.05", "W 5.60 10.47 13.06", "W 3.36 8.90 13.10", "W 3.36 15.41 13.43", "W 3.36 1.43 13.93", "W 1.12 2.96 14.06", "W 3.36 4.53 14.18", "W 1.12 6.03 14.33", "W 3.36 7.37 15.00", "W 5.60 8.91 15.15", "W 3.36 10.50 15.27", "W 5.60 12.06 15.32", "W 3.36 13.64 15.43", "W 5.60 15.23 15.63", "W 1.12 0.84 15.91", "W 3.36 2.51 16.24", "W 1.12 4.08 16.46", "W 3.36 5.57 16.80", "W 1.12 7.12 17.10", "W 3.36 8.70 17.36", "W 5.60 10.25 17.49", "W 3.36 11.82 17.61", "W 5.60 13.38 17.71", "W 3.36 14.94 17.88", "W 3.36 0.53 18.10", "W 1.12 2.12 18.37", "W 3.36 3.69 18.69", "W 1.12 5.26 18.99", "W 3.36 6.82 19.30", "W 5.60 8.39 19.56", "W 3.36 9.96 19.76", "W 5.60 11.52 19.88", "W 3.36 13.07 19.98", "W 5.60 14.64 20.11", "W 1.12 0.21 20.27", "W 3.36 1.79 20.55", "W 1.12 3.35 20.85", "W 3.36 4.88 21.19", "W 1.12 6.49 21.50", "W 3.36 8.09 21.80", "W 5.60 9.66 22.05", "W 3.36 11.23 22.18", "W 5.60 12.81 22.24", "W 3.36 14.38 22.30", "W 5.60 15.97 22.47", "W 1.12 1.51 22.66", "W 3.36 2.89 23.19", "W 1.12 4.42 23.38", "W 3.36 5.97 23.56", "W 1.12 7.78 24.00", "W 3.36 9.45 24.40", "W 5.60 14.31 24.47", "W 3.36 12.73 24.49", "W 5.60 11.12 24.50", "W 3.36 15.91 24.53"]}, "notes_on_the_results": {"doubts": ["The grains are distorted even in their middles (an atom's neighbours lie up to 0.13 Å from their places), so the two boundaries interact. ", "Its other forms may differ from it only in their grains' thickness."]}, "run_times": ["search for the boundary's low forms, on the learned potential NEP89 (in LAMMPS) and the learned potential PET-MAD, 2 runs: 1,223 to 1,329 s each on 16 vCPUs (AMD EPYC, Intel Xeon).", "r²SCAN relaxation of the bulk, in our DFT code (1 atoms): 18 s on 16 vCPUs (AMD EPYC).", "r²SCAN relaxation of one form of the boundary, with single points of it and of the perfect crystal, in our DFT code, 4 runs (112 to 114 atoms): 909 to 1,302 s each on 16 vCPUs (AMD EPYC 9755, Intel Xeon 6975P-C).", "r²SCAN relaxation of one form of the boundary, with single points of it and of the perfect crystal, in our DFT code (238 atoms): 719 s on 32 vCPUs (AMD EPYC).", "r²SCAN single points of the bicrystal and the perfect crystal, in our DFT code, 2 runs (112 to 114 atoms): 1,766 to 1,907 s each on 32 vCPUs (Intel Xeon).", "search for the weakest cut, on the learned potential PET-MAD (112 atoms): 79 s on 16 vCPUs (Intel Xeon).", "r²SCAN relaxation and single point of the cleaved cell, in our DFT code, 2 runs (112 atoms): 1,312 to 1,641 s each on 32 vCPUs (AMD EPYC, Intel Xeon).", "PBEsol relaxation of the bulk, in our DFT code (1 atoms): 13 s on 16 vCPUs (AMD EPYC).", "PBEsol single points of the bicrystal and the perfect crystal, in our DFT code (112 atoms): 866 s on 16 vCPUs (Intel Xeon).", "PBEsol single point of the cleaved cell, in our DFT code (112 atoms): 1,178 s on 32 vCPUs (AMD EPYC 9755).", "RPBE relaxation of the bulk, in our DFT code (1 atoms): 14 s on 16 vCPUs (AMD EPYC).", "RPBE single points of the bicrystal and the perfect crystal, in our DFT code (112 atoms): 1,426 s on 16 vCPUs (Intel Xeon).", "RPBE single point of the cleaved cell, in our DFT code (112 atoms): 683 s on 32 vCPUs (AMD EPYC).", "r²SCAN single points of the bicrystal and the perfect crystal, in our DFT code, in which at least one calculation stopped for want of memory: 4,735 s on 32 vCPUs (AMD EPYC 9755).", "r²SCAN single points of the bicrystal and the perfect crystal, in our DFT code (238 atoms): 151 s on one H100.", "search for the perfect crystal's weakest flat cut, on the learned potential PET-MAD (64 atoms): 26 s on 8 vCPUs (AMD EPYC).", "r²SCAN relaxation and single point of the cleaved cell, in our DFT code (64 atoms): 1,102 s on 16 vCPUs (Intel Xeon)."]}